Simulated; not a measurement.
{"formula": "ScNbO4", "space_group": "P2/c", "property": "band gap under pressure", "method": {"name": "r²SCAN, from cells of slightly less and more volume with the shape and atoms relaxed, at 0 K", "program": "dft", "known_error": "In our tests of r²SCAN on nine mostly stiff crystals without moments, the gap's dE/d ln V was on average 1.0 eV from the measured one and its dE/dP 7 meV per GPa, though a soft crystal's error per GPa can be many times that."}, "notes": ["The remaining notes are on the crystal's structure and ground state.", "In a wide-gap oxide of Ti, V, Nb, Ta, Mo or W, the gap in r²SCAN is typically 0 to 15% below the measured edge of absorption, by our tests."], "structure": {"cell": {"a": 4.822, "b": 5.688, "c": 5.092, "beta": 91.07}, "sites": [["Sc", "2e", 0, 0.1824, 0.25], ["Nb", "2f", 0.5, 0.6839, 0.25], ["O", "4g", 0.2361, 0.1144, 0.5927], ["O", "4g", 0.2815, 0.3938, 0.0622]], "relaxed_in": "r²SCAN", "starting_structure": "a calculated one from the Materials Project"}, "values": {"gap_slope_with_pressure_meV_per_GPa": 9.0, "gap_slope_with_log_volume_eV": -1.6, "least_direct_gap_slope_with_log_volume_eV": -4.2, "hydrostatic_bulk_modulus_GPa": 177}, "ground_state": {"method": "r²SCAN", "program": "dft", "energy_above_hull_meV_per_atom": 0, "band_gap_eV": 3.99, "magnetic_order": "none"}, "notes_on_the_results": {"notes": ["With 2% less and more volume (steps of 0.02 in ln V), and the shape and atoms relaxed, the pressure changes by +3.62 and −3.47 GPa, which is a bulk modulus of 177 GPa. Each 1% of volume changes a by 0.19%, b by 0.49% and c by 0.31%, and the angles too.", "The r²SCAN gap changes by +30 meV when squeezed and by −34 meV when stretched, so dE/d ln V is −1.60 eV and dE/dP is 9.0 meV per GPa.", "The least direct gap changes by +86 meV when squeezed and by −83 meV when stretched, so its dE/d ln V is −4.20 eV and its dE/dP is 23.7 meV per GPa."]}, "run_times": {"this_property": ["r²SCAN relaxation in a fixed cell, 7 runs (12 atoms, 300 k-points): from 18 s (3 steps) to 40 s (6 steps) on 16 vCPUs (AMD EPYC), summing to 3.2 min.", "r²SCAN single point with band energies, 3 runs (12 atoms, 72 k-points): from 7 s to 20 s (both of those: bands at 98 k-points) on 4 vCPUs (AMD EPYC), summing to 34 s.", "Together these used 54 vCPU-minutes."]}}